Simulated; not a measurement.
{"formula": "LaSc2Al", "space_group": "P4/mmm", "property": "electric field gradients and quadrupole couplings", "method": {"name": "r²SCAN", "program": "dft", "known_error": "In our tests on 74 crystals, none a known magnet or with a U, 83 quadrupole couplings lay typically 10% from the measured ones, but small ones can be far off, and in four salts with nearly degenerate d orbitals Fe's Mössbauer splittings were mostly 1.6 to 3 times too large."}, "notes": ["The gradients are for atoms at rest. Vzz is the tensor's principal value of largest size. A coupling is the size of eQVzz/h, for the isotope's tabulated quadrupole moment Q (Stone, IAEA, INDC(NDS)-0833, 2021).", "The gradients are those of the magnetic state, whose order, uneven filling of the orbitals or slight distortion can give a site a gradient or an asymmetry that the structure's symmetry forbids. Where it makes a site's atoms differ, the largest is given. An NQR line leaves out the hyperfine field of that order, which would split it."], "caution": "Some of these results are doubtful; see the notes after them.", "values": {"sites": {"La": {"Vzz_1e21_V_per_m2": -14.0, "asymmetry": 0.02, "isotope": "139La", "quadrupole_coupling_size_MHz": 69.9, "highest_NQR_line_MHz": 15.0}, "Sc": {"Vzz_1e21_V_per_m2": -0.03}, "Al": {"Vzz_1e21_V_per_m2": -1.45, "asymmetry": 0.01, "Vzz_axis": "along c", "isotope": "27Al", "quadrupole_coupling_size_MHz": 5.14, "highest_NQR_line_MHz": 1.54}}}, "structure": {"cell": {"a": 3.382, "c": 8.727}, "sites": [["La", "1a", 0, 0, 0], ["Sc", "2h", 0.5, 0.5, 0.3013], ["Al", "1b", 0, 0, 0.5]], "relaxed_in": "r²SCAN", "starting_structure": "a calculated one from the Alexandria database"}, "ground_state": {"method": "r²SCAN", "program": "dft", "energy_above_hull_meV_per_atom": 81, "magnetic_order": "antiferromagnetic"}, "notes_on_the_results": {"notes": ["By Löwdin's projections, Al's p orbital along the axis of Vzz holds 1.02 electrons, and the two across it 0.81 each on average. These counts move charge from anions to cations, so they compare only between sites with like neighbours, and to about 0.03 electron. In our tests such counts followed large changes of a gradient, but not always those of about 10%.", "At La and Sc, a coarser mesh of k-points may change the gradient by up to a quarter, or by 0.04 × 10²¹ V/m² where it is small.", "At Sc the asymmetry comes out as 0.36, and 45Sc's coupling and highest NQR line as 0.166 and 0.035 MHz. Only Vzz is given as a value, and it shows only that the gradient is near zero, since in a metal so small a one may be mostly the k-mesh's noise.", "The remaining notes are on the crystal's structure and ground state.", "Only some starts reach its moments, and DFT often gives such a metal moments that the real one lacks, so this one's may not be real."]}, "run_times": {"this_property": ["r²SCAN single point with electric field gradients, 2 runs (8 atoms, spin-polarised): 41 s (960 k-points) and 51 s (1,944 k-points) on 16 vCPUs (AMD EPYC).", "r²SCAN single point (8 atoms, 1,176 k-points, spin-polarised): 52 s on 16 vCPUs (AMD EPYC).", "Together these used 38 vCPU-minutes."]}}